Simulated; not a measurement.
{"formula": "CdSbP", "space_group": "C2", "property": "Seebeck coefficient against doping and temperature", "of": {"carriers": "electrons"}, "method": {"name": "Boltzmann equation at a constant relaxation time, on r²SCAN's bands with spin–orbit coupling and without rVV10", "program": "The DFT code and BoltzTraP2 26.3.1", "known_error": "In our tests on 18 doped crystals with gaps under 1 eV in r²SCAN, it missed 76 measured coefficients by 24 μV/K in the median, and nine in ten by under 100."}, "notes": ["BoltzTraP2 interpolated the bands from 542 k-points that symmetry leaves distinct, and misses further points near the edges by about 2 meV.", "Each mass is that of one parabolic band with as many electrons and the same conductivity or Seebeck coefficient. Those are of the electrons alone, and count the undoped crystal's own among them.", "The values without an axis are for grains of all orientations side by side. In so low a symmetry the axes are the conductivity's principal ones, which are found anew at each doping and temperature.", "While one sign of carrier conducts, the coefficient depends on how the relaxation time changes with energy, and not on its length. The second set of values has scattering in proportion to the density of states, which in doped crystals missed measurements by more, nearly always falling short, and sometimes had the wrong sign.", "Doping only moves the Fermi level in the static crystal's bands, which is crude at 10²¹ per cm³. Phonon drag and polarons are left out, and whether the crystal can be so doped or so heated isn't calculated."], "caution": "Some of these results are doubtful; see the notes after them.", "values": {"net_doping_per_cm3": [1e+18, 1e+19, 1e+20, 1e+21], "seebeck_coefficient_microvolt_per_K": {"300 K": [-356, -171, -63, null], "600 K": [-371, -266, -116, null], "900 K": [-66, -273, -160, null]}, "seebeck_coefficient_with_scattering_by_density_of_states_microvolt_per_K": {"300 K": [-304, -126, -29, null], "600 K": [-365, -202, -59, null], "900 K": [-240, -236, -90, null]}, "seebeck_coefficient_by_axis_microvolt_per_K": {"best conducting": {"300 K": [-355, -170, -56, null], "600 K": [-419, -259, -106, null], "900 K": [-66, -295, -150, null]}, "second": {"300 K": [-354, -171, -69, null], "600 K": [-449, -274, -125, null], "900 K": [43, -324, -170, null]}, "third": {"300 K": [-362, -181, -84, null], "600 K": [-93, -294, -142, null], "900 K": [-322, -141, -188, null]}}, "conductivity_over_relaxation_time_1e18_per_ohm_m_s": {"300 K": [0.12, 1.2, 11, null], "600 K": [0.13, 1.1, 11, null], "900 K": [0.59, 1.2, 11, null]}, "conductivity_over_relaxation_time_by_axis_1e18_per_ohm_m_s": {"best conducting": {"300 K": [0.25, 2.5, 22, null], "600 K": [0.26, 2.4, 21, null], "900 K": [0.99, 2.4, 20, null]}, "second": {"300 K": [0.061, 0.6, 6.3, null], "600 K": [0.065, 0.6, 6.3, null], "900 K": [0.55, 0.66, 6.2, null]}, "third": {"300 K": [0.036, 0.36, 5.1, null], "600 K": [0.064, 0.42, 5.3, null], "900 K": [0.23, 0.66, 5.5, null]}}, "undoped_seebeck_coefficient_microvolt_per_K": {"300 K": 173, "600 K": 59, "900 K": 0}, "undoped_seebeck_coefficient_with_scattering_by_density_of_states_microvolt_per_K": {"300 K": -285, "600 K": -256, "900 K": -220}, "undoped_seebeck_coefficient_by_axis_microvolt_per_K": {"best conducting": {"300 K": 587, "600 K": 258, "900 K": 97}, "second": {"300 K": -449, "600 K": -172, "900 K": -61}, "third": {"300 K": -791, "600 K": -438, "900 K": -298}}, "undoped_conductivity_over_relaxation_time_1e18_per_ohm_m_s": {"300 K": 0.00022, "600 K": 0.065, "900 K": 0.58}, "undoped_conductivity_over_relaxation_time_by_axis_1e18_per_ohm_m_s": {"best conducting": {"300 K": 0.00042, "600 K": 0.12, "900 K": 0.98}, "second": {"300 K": 0.00019, "600 K": 0.059, "900 K": 0.54}, "third": {"300 K": 5.5e-05, "600 K": 0.019, "900 K": 0.21}}, "undoped_carriers_of_each_sign_per_cm3": {"300 K": 820000000000000.0, "600 K": 2.8e+17, "900 K": 2.9e+18}, "fermi_level_above_the_conduction_band_bottom_eV": {"300 K": [-0.04, 0.04, 0.2, null], "600 K": [-0.14, -0.01, 0.19, null], "900 K": [-0.17, -0.07, 0.16, null]}, "conductivity_mass_in_electron_masses": {"300 K": [0.24, 0.24, 0.25, null], "600 K": [0.25, 0.25, 0.26, null], "900 K": [0.26, 0.26, 0.27, null]}, "seebeck_mass_in_electron_masses": {"300 K": [0.34, 0.35, 0.46, null], "600 K": [0.38, 0.39, 0.46, null], "900 K": [0.43, 0.43, 0.48, null]}, "highest_power_factor_over_relaxation_time_1e10_W_per_m_K2_s": {"300 K": 4.4, "600 K": 15, "900 K": 30}, "doping_at_that_power_factor_per_cm3": {"300 K": 1e+20, "600 K": 2e+20, "900 K": 3e+20}, "seebeck_coefficient_at_that_power_factor_microvolt_per_K": {"300 K": -61, "600 K": -94, "900 K": -102}, "with_a_coefficient_of_at_least_100_microvolt_per_K": {"highest_power_factor_over_relaxation_time_1e10_W_per_m_K2_s": {"300 K": 3.7, "600 K": 15}, "doping_at_that_power_factor_per_cm3": {"300 K": 3e+19, "600 K": 1e+20}, "seebeck_coefficient_at_that_power_factor_microvolt_per_K": {"300 K": -100, "600 K": -101}}, "gap_of_these_bands_eV": 0.47}, "structure": {"cell": {"a": 4.75, "b": 11.494, "c": 6.212, "beta": 111.72}, "sites": [["Cd", "2a", 0, 0, 0], ["Cd", "2b", 0, 0.3053, 0.5], ["Sb", "4c", 0.0273, 0.6653, 0.7815], ["P", "4c", 0.1934, 0.358, 0.1681]], "relaxed_in": "r²SCAN+rVV10", "starting_structure": "a calculated one from the Alexandria database"}, "ground_state": {"method": "r²SCAN+rVV10", "program": "dft", "energy_above_hull_meV_per_atom": 64, "magnetic_order": "none"}, "notes_on_the_results": {"notes": ["The undoped crystal's own electrons and holes change the coefficient by 10 μV/K or more up to 10¹⁸ per cm³ at 600 K and up to 10¹⁹ at 900 K, and the second set's often at heavier doping and lower temperature too. Those values hang on the gap, and on giving electrons and holes the same relaxation time. r²SCAN usually makes a gap too narrow. HSE06 gives these bands a gap of 0.69 eV.", "The bands have a gap of 0.47 eV, against a gap of 0.48 eV without spin–orbit coupling.", "Within 0.3 eV of their bottom, the conduction bands have minima at Γ (one valley) and at a point near k = (0.33, 1, −0.63) (2 valleys, 0.14 eV higher). Here k is in the reciprocal axes of the conventional cell. Valleys with a barrier of under 15 meV between them count as one.", "The undoped values hang on the gap, and the coefficient above all on the assumption that electrons and holes have the same relaxation time. At 300 and 600 K the two sets disagree even in its sign, so the bands alone don't settle it. At 300 K they hold only for a perfect crystal, since a real one's defects can outnumber so few carriers.", "A null Seebeck coefficient at one doping is where the Fermi level would lie over 0.5 eV beyond the gap, which wasn't calculated.", "The highest power factor is sought among the dopings of 10¹⁷ to 10²¹ per cm³ that give the coefficient the carriers' own sign, and leave the Fermi level within 0.5 eV of the gap. At 300 and 600 K its coefficient is under 100 μV/K in size, so the carriers' own conduction of heat would leave a poor thermoelectric.", "The remaining notes are on the crystal's structure and ground state.", "In r²SCAN+rVV10, a gap as narrow as this crystal's is often half the real one, or less."]}, "run_times": {"this_property": ["r²SCAN single point, 2 runs (6 atoms): 9 s (60 k-points) and 45 s (240 k-points) on 4 vCPUs.", "r²SCAN single point with band energies, 4 runs (6 atoms, 160 k-points): from 8 s (bands at 20 k-points) to 34 s (bands at 244 k-points) on 4 vCPUs (Intel Xeon), summing to 75 s.", "r²SCAN+SOC single point with band energies, 3 runs (6 atoms, 144 k-points): from 17 s (bands at 77 k-points) to 38 s (bands at 247 k-points) on 16 vCPUs (AMD EPYC), summing to 92 s.", "BoltzTraP2, band interpolation and Boltzmann transport (6 atoms, 12 bands, 542 irreducible k-points): 7 s on 4 vCPUs (AMD EPYC).", "BoltzTraP2, band interpolation and search for valleys (6 atoms, 12 bands, 542 irreducible k-points): 4 s on 4 vCPUs (AMD EPYC).", "Together these used 34 vCPU-minutes."]}}